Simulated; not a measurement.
{"formula": "Ta5Ga2C3", "space_group": "R-3m", "property": "electric field gradients and quadrupole couplings", "method": {"name": "r²SCAN", "program": "dft", "known_error": "In our tests on 74 crystals, 83 quadrupole couplings of various elements lay typically 10% from the measured ones, and within 25% four times in five, though small ones can be far off."}, "notes": ["The gradients are for atoms at rest. Vzz is the tensor's principal value of largest size. A coupling is the size of eQVzz/h, for the isotope's tabulated quadrupole moment Q (Stone, IAEA, INDC(NDS)-0833, 2021). A site's number counts its element's sites in the structure's order.", "Spin–orbit coupling is left out, which can move the gradients at and beside Ta. In our tests it moved some heavy elements' by next to nothing, and Bi's in Bi₂Se₃ by over half."], "structure": {"cell": {"a": 3.099, "c": 48.81}, "sites": [["Ta", "3a", 0, 0, 0], ["Ta", "6c", 0, 0, 0.192], ["Ta", "6c", 0, 0, 0.2808], ["Ga", "6c", 0, 0, 0.097], ["C", "3b", 0, 0, 0.5], ["C", "6c", 0, 0, 0.3601]], "relaxed_in": "r²SCAN", "starting_structure": "a calculated one, made by putting other elements into a structure from the Materials Project or the Crystallography Open Database and relaxing it with the learned potential PET-OMat"}, "values": {"sites": {"Ta1": {"Vzz_1e21_V_per_m2": -1.36, "asymmetry": 0.0, "isotope": "181Ta", "quadrupole_coupling_size_MHz": 104, "highest_NQR_line_MHz": 22.3}, "Ta2": {"Vzz_1e21_V_per_m2": 9.88, "asymmetry": 0.0, "isotope": "181Ta", "quadrupole_coupling_size_MHz": 757, "highest_NQR_line_MHz": 162}, "Ta3": {"Vzz_1e21_V_per_m2": 9.01, "asymmetry": 0.0, "isotope": "181Ta", "quadrupole_coupling_size_MHz": 691, "highest_NQR_line_MHz": 148}, "Ga": {"Vzz_1e21_V_per_m2": -13.0, "asymmetry": 0.0, "Vzz_axis": "along c", "isotope": "69Ga", "quadrupole_coupling_size_MHz": 53.7, "highest_NQR_line_MHz": 26.8}, "C1": {"Vzz_1e21_V_per_m2": 0.2, "asymmetry": 0.0}, "C2": {"Vzz_1e21_V_per_m2": -0.14, "asymmetry": 0.0}}}, "ground_state": {"method": "r²SCAN", "program": "dft", "energy_above_hull_meV_per_atom": 0, "magnetic_order": "none"}, "notes_on_the_results": {"notes": ["By Löwdin's projections, Ga's p orbital along the axis of Vzz holds 1.01 electrons, and the two across it 0.66 each on average. These counts move charge from anions to cations, so they compare only between sites with like neighbours, and to about 0.03 electron. In our tests such counts followed large changes of a gradient, but not always those of about 10%.", "At Ta1, Ta2, Ta3, C1 and C2, a coarser mesh of k-points may change the gradient by up to a quarter, or by 0.04 × 10²¹ V/m² where it is small."]}, "run_times": {"this_property": ["r²SCAN single point with electric field gradients, 2 runs (10 atoms): 7 s (1,728 k-points) and 12 s (3,136 k-points) on 16 vCPUs (AMD EPYC).", "r²SCAN single point (10 atoms, 676 k-points): 23 s on 4 vCPUs (AMD EPYC).", "Together these used 6.6 vCPU-minutes."]}}